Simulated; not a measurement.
{"formula": "CsKMgF4", "space_group": "I4mm", "property": "orbital make-up of the electronic states", "method": {"name": "r²SCAN, with Löwdin's projections of the states", "program": "our DFT code", "known_error": "In our tests on 61 crystals, our DFT code and VASP agreed within 0.05 eV on a centre and 1 point on a share nine times in ten, but another choice of orbitals often changes a share by 10 to 60% of itself, and typically moves a centre by 0.1 eV, or by 0.3 for an early metal's d and 0.7 for a metal's p."}, "notes": ["Our DFT code projects the states on free atoms' orbitals, made orthogonal by Löwdin's method, and our own script averages over energy, so counts and shares are approximate.", "A shell's centre is the mean energy of the middle 80% of its filled states, over all its element's atoms, and its marks are the means around their 10% and 90% points. Its count includes its share of the bonds, so a formally empty shell has one too.", "What a shell has below the lowest energy that is counted, as in the 2s bands of N, O and F, is left out, so its count can be short.", "Energies are from the valence-band top, and states are counted down to −12 eV, or −17 for Cs 5p and K 3p. A shell may have gaps between its marks, so its centre is a mean and needn't be a level. Weight in a distant band can pull a mark far out, and the centre too.", "The shares of the highest filled and the lowest empty state are means over any states that are degenerate with them. Those within 0.3 eV can differ, since a flatter band nearby can outweigh that state.", "The empty d shell of Cs isn't projected on, so the other atoms' shares take in part of that weight.", "These states are calculated without spin–orbit coupling, which would split Cs 5p.", "The remaining notes are on the crystal's structure and ground state.", "The gap of a halide in r²SCAN is typically 25 to 35% too narrow, by our tests."], "caution": "Some of these results are doubtful; see the notes after them.", "values": {"filled_shells": {"Cs 5p": {"electrons_per_atom": 5.9, "centre_eV": -4.72, "lower_mark_eV": -5.1, "upper_mark_eV": -2.9}, "K 3p": {"electrons_per_atom": 6.0, "centre_eV": -10.24, "lower_mark_eV": -10.3, "upper_mark_eV": -10.2}, "F 2p": {"electrons_per_atom": 5.8, "centre_eV": -1.14, "lower_mark_eV": -2.6, "upper_mark_eV": -0.4}}, "shares_within_0.3_eV_of_the_valence_band_top_percent": {"F 2p": 92, "the rest": 8}, "shares_within_0.3_eV_of_the_conduction_band_bottom_percent": {"F 2p": 1, "the rest": 99}, "shares_of_the_highest_filled_state_percent": {"F 2p": 90, "the rest": 10}, "shares_of_the_lowest_empty_state_percent": {"the rest": 100}}, "structure": {"cell": {"a": 4.067, "c": 14.489}, "sites": [["Cs", "2a", 0, 0, 0], ["K", "2a", 0, 0, 0.2872], ["Mg", "2a", 0, 0, 0.6603], ["F", "2a", 0, 0, 0.5239], ["F", "2a", 0, 0, 0.7972], ["F", "4b", 0, 0.5, 0.1632]], "relaxed_in": "r²SCAN", "starting_structure": "a calculated one from the Alexandria database"}, "ground_state": {"method": "r²SCAN", "program": "our DFT code", "energy_above_hull_meV_per_atom": 24, "magnetic_order": "none"}, "notes_on_the_results": {"notes": ["The highest energy at which Cs 5p holds most of the states is −4.09 eV, and the next band begins 0.55 eV above that. The highest energy at which K 3p holds most of the states is −10.14 eV, and the next band begins 4.70 eV above that.", "The rest of the states lies in shells that aren't named, such as most elements' outer s, or in no orbital, as between the atoms. At the conduction-band bottom it is so large that the named shells are a poor description. Most metals' empty p shells aren't projected on, so their neighbours' counts and shares take in part of that weight."]}, "run_times": {"this_property": ["Our DFT code, r²SCAN single point with density of states (7 atoms, 7×7×7 k-mesh, 14×14×14 k-mesh for the density of states): 17 s on 16 vCPUs (Intel Xeon)."]}}